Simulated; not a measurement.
{"formula": "KSn2Cl5", "space_group": "I4/mcm", "property": "phonon spectrum", "method": {"name": "harmonic phonons by finite displacements in r²SCAN+rVV10", "program": "The DFT code for the forces and phonopy 4.13 for the interpolation, with our own scripts for the force constants and sums", "known_error": "In our tests of r²SCAN on insulators without moments, the highest optical frequency at Γ, without any longitudinal shift, was typically 1.3% from the measured one (91 crystals) and the entropy at 298 K 1.2% (62), with nine in ten within about 6 and 4%, but one soft polar mode was 30% too low."}, "notes": ["The force constants are from frozen waves at 4 distinct wavevectors, on a superlattice that is at least 15 Å across.", "The LO–TO splitting is from Born charges and ε∞ found by perturbation theory with r²SCAN.", "The optical frequencies at Γ are without the shift of the longitudinal modes.", "The sums over the modes are given whether or not the crystal survives to each temperature, and leave out anharmonicity and thermal expansion.", "An instability between the calculated wavevectors could be missed, as could a weak one to a uniform strain.", "The Debye temperature is that of a Debye spectrum with the same mean frequency, and can lie far from the usual one, which rests on the sound waves.", "The dispersion's lines are in the reciprocal axes of the conventional cell, and run from Γ up to the wave that doubles the primitive cell. A point with * is interpolated, which is least sure for the lowest branches, and can make a real mode imaginary. At ζ = 0 the longitudinal modes have their shift for that direction.", "Wavevectors q are in the reciprocal axes of the conventional cell.", "The values leave out spin–orbit coupling.", "The remaining notes are on the crystal's structure and ground state.", "The gap of a halide in r²SCAN+rVV10 is typically 25 to 35% too narrow, by our tests."], "structure": {"cell": {"a": 7.92, "c": 13.712}, "sites": [["K", "4a", 0, 0, 0.25], ["Sn", "8h", 0.1723, 0.6723, 0], ["Cl", "4c", 0, 0, 0], ["Cl", "16l", 0.168, 0.668, 0.3626]], "relaxed_in": "r²SCAN+rVV10", "starting_structure": "a calculated one from the Materials Project"}, "values": {"has_imaginary_modes": false, "highest_frequency_cm-1": 264, "optical_frequencies_at_gamma_cm-1": [27, 27, 45, 49, 49, 50, 60, 61, 63, 63, 64, 71, 88, 88, 94, 98, 98, 100, 109, 110, 111, 111, 113, 116, 116, 117, 122, 122, 125, 130, 140, 143, 146, 146, 164, 183, 183, 195, 211, 211, 225, 225, 227, 227, 254], "highest_longitudinal_frequency_at_gamma_cm-1": 263, "frequencies_at_zone_boundary_cm-1": {"q = (1/2, 1/2, 0)": [18, 20, 40, 42, 43, 45, 46, 53, 57, 66, 67, 68, 68, 74, 75, 76, 89, 89, 91, 95, 97, 98, 100, 100, 115, 118, 118, 120, 120, 126, 128, 136, 148, 148, 149, 156, 157, 163, 178, 187, 199, 207, 213, 217, 221, 228, 247, 259], "q = (0, 0, 1)": [18, 18, 36, 36, 45, 46, 50, 54, 57, 57, 61, 71, 71, 76, 76, 88, 91, 92, 94, 95, 95, 96, 96, 97, 111, 116, 118, 122, 122, 124, 127, 133, 133, 142, 144, 149, 149, 162, 186, 186, 195, 199, 199, 224, 227, 227, 258, 264], "q = (1/2, 0, 1/2)": [31, 31, 36, 36, 49, 49, 51, 51, 64, 64, 69, 69, 76, 76, 83, 83, 85, 85, 93, 93, 98, 98, 104, 104, 108, 108, 117, 117, 124, 124, 130, 130, 145, 145, 153, 153, 168, 168, 177, 177, 199, 199, 218, 218, 231, 231, 252, 252]}, "dispersion_cm-1": {"(ζ, 0, 0)": {"ζ = 0": [0, 0, 0, 27, 45, 49, 49, 50, 60, 61, 63, 63, 64, 71, 82, 88, 88, 94, 98, 100, 108, 109, 110, 111, 113, 116, 116, 117, 122, 122, 125, 130, 140, 143, 143, 146, 164, 170, 183, 191, 195, 211, 211, 225, 227, 227, 254, 254], "ζ = 1/2*": [30, 33, 34, 39, 47, 49, 50, 52, 60, 66, 69, 70, 73, 77, 79, 85, 86, 88, 90, 96, 97, 100, 103, 105, 110, 112, 112, 113, 120, 127, 129, 130, 147, 150, 151, 154, 167, 168, 173, 185, 194, 202, 215, 219, 226, 239, 247, 255], "ζ = 1": [18, 18, 36, 36, 45, 46, 50, 54, 57, 57, 61, 71, 71, 76, 76, 88, 91, 92, 94, 95, 95, 96, 96, 97, 111, 116, 118, 122, 122, 124, 127, 133, 133, 142, 144, 149, 149, 162, 186, 186, 195, 199, 199, 224, 227, 227, 258, 264]}, "(ζ, ζ, 0)": {"ζ = 0": [0, 0, 0, 27, 45, 49, 49, 50, 60, 61, 63, 63, 64, 71, 82, 88, 88, 94, 98, 100, 108, 109, 110, 111, 113, 116, 116, 117, 122, 122, 125, 130, 140, 143, 143, 146, 164, 170, 183, 191, 195, 211, 211, 225, 227, 227, 254, 254], "ζ = 1/4*": [23, 23, 36, 40, 41, 42, 43, 53, 53, 55, 70, 70, 71, 72, 81, 82, 85, 93, 95, 98, 98, 100, 104, 111, 112, 115, 116, 118, 121, 122, 125, 134, 141, 143, 155, 156, 158, 172, 178, 190, 193, 212, 219, 220, 223, 225, 249, 258], "ζ = 1/2": [18, 20, 40, 42, 43, 45, 46, 53, 57, 66, 67, 68, 68, 74, 75, 76, 89, 89, 91, 95, 97, 98, 100, 100, 115, 118, 118, 120, 120, 126, 128, 136, 148, 148, 149, 156, 157, 163, 178, 187, 199, 207, 213, 217, 221, 228, 247, 259]}, "(0, 0, ζ)": {"ζ = 0": [0, 0, 0, 27, 27, 45, 49, 49, 50, 60, 61, 63, 63, 64, 71, 88, 88, 94, 98, 98, 108, 109, 111, 111, 113, 116, 116, 117, 120, 122, 122, 125, 140, 143, 143, 146, 146, 164, 183, 183, 195, 211, 211, 225, 225, 227, 254, 263], "ζ = 1/2*": [17, 17, 28, 28, 30, 45, 51, 52, 52, 57, 63, 66, 66, 71, 77, 90, 90, 92, 92, 94, 101, 101, 103, 105, 112, 118, 119, 119, 122, 127, 129, 129, 132, 141, 143, 147, 147, 163, 184, 184, 195, 205, 205, 225, 226, 226, 256, 264], "ζ = 1": [18, 18, 36, 36, 45, 46, 50, 54, 57, 57, 61, 71, 71, 76, 76, 88, 91, 92, 94, 95, 95, 96, 96, 97, 111, 116, 118, 122, 122, 124, 127, 133, 133, 142, 144, 149, 149, 162, 186, 186, 195, 199, 199, 224, 227, 227, 258, 264]}}, "density_of_states": {"bin_width_cm-1": 20, "percent_of_modes": [1, 7, 12, 11, 15, 13, 9, 9, 4, 5, 6, 5, 4, 0]}, "mean_frequency_cm-1": 119, "mean_frequency_by_element_cm-1": {"K": 92, "Sn": 82, "Cl": 139}, "debye_temperature_of_the_mean_frequency_K": 228, "widest_gap_cm-1": 0, "zero_point_energy_meV_per_atom": 22.1, "vibrational_free_energy_meV_per_atom": {"50 K": 21, "100 K": 14, "200 K": -14, "298 K": -54, "600 K": -218, "1000 K": -497}, "vibrational_entropy_J_per_K_mol_atoms": {"50 K": 7.9, "100 K": 18.8, "200 K": 33.7, "298 K": 43.1, "600 K": 60.3, "1000 K": 72.9}, "isochoric_heat_capacity_J_per_K_mol_atoms": {"50 K": 11.8, "100 K": 19.2, "200 K": 23.2, "298 K": 24.1, "600 K": 24.7, "1000 K": 24.9}, "isochoric_specific_heat_at_298_K_J_per_g_K": 0.425, "mean_on_site_force_constant_N_per_m": {"K": 21, "Sn": 74, "Cl": 47}, "rms_displacement_along_one_axis_at_298_K_Å": {"K": 0.177, "Sn": 0.172, "Cl": 0.161}, "rms_displacement_along_one_axis_at_0_K_Å": {"K": 0.072, "Sn": 0.052, "Cl": 0.066}, "rms_displacement_by_axis_at_298_K_Å": {"K": {"c": 0.169, "perpendicular to c": 0.181}, "Sn": {"c": 0.164, "perpendicular to c": 0.176}, "Cl": {"c": 0.16, "perpendicular to c": 0.161}}}, "ground_state": {"method": "r²SCAN+rVV10", "program": "dft", "energy_above_hull_meV_per_atom": 0, "magnetic_order": "none"}, "notes_on_the_results": {"notes": ["The zone's boundary is listed only where a wave doubles the cell. The softest mode there has 94% of its kinetic energy on Sn, and moves the atoms mostly perpendicular to c. Sn moves furthest.", "The spectrum has no gap wider than 6 cm⁻¹."]}, "run_times": {"this_property": ["r²SCAN+rVV10 single point (16 atoms, 4×4×4 k-mesh): 21 s on 4 vCPUs (AMD EPYC).", "r²SCAN+rVV10 single point, 35 runs: from 9 s (16 atoms, 4×4×4 k-mesh) to 72 s (32 atoms, 32 k-points) on 16 vCPUs, summing to 15 min.", "r²SCAN DFPT permittivity and Born charges with their ground state (16 atoms, 3×3×3 k-mesh, further k-points of its own for the field's response): 10 s on 16 vCPUs (AMD EPYC).", "phonopy, phonon spectrum and thermal properties from given force constants (16 atoms): 3 s on 4 vCPUs (AMD EPYC).", "phonopy, phonon density of states from given force constants (16 atoms): 2 s on 4 vCPUs (AMD EPYC).", "phonopy, phonon dispersion from given force constants (16 atoms): 2 s on 4 vCPUs (AMD EPYC).", "Together these used 4.1 vCPU-hours."]}}